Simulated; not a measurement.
{"formula": "Rb2BeO2", "space_group": "P2_1/c", "property": "refractive index and optical absorption", "method": {"name": "r²SCAN by independent particles, moved to HSE06's gap, without excitons, local fields, phonons or spin–orbit coupling", "program": "dft", "known_error": "In our tests on 54 crystals with direct gaps over 1.2 eV, it missed the refractive index measured below the gap by 3% on average, while Abbe numbers were about a quarter too high, and absorption near the edge was often only half the measured."}, "notes": ["The onsets rest on HSE06's gap, which is too narrow in such oxides, and leave out excitons, which lower a real edge and so take back some of that error: little of it in MgO, and more than all of it in cubic Li₂O.", "The remaining notes are on the crystal's structure and ground state.", "The gap in r²SCAN is typically 20 to 30% too narrow, by our tests."], "values": {"refractive_index_at_long_wavelengths": 1.64, "electronic_permittivity": 2.7, "refractive_index_at_589_nm": 1.66, "refractive_index_at_589_nm_by_polarisation": {"at 6° from a": 1.65, "along b": 1.67, "nearly perpendicular to the ab plane": 1.68}, "birefringence_at_long_wavelengths": 0.019, "birefringence_at_589_nm": 0.023, "abbe_number": 43, "onset_of_direct_absorption_at_1_per_μm_eV": 4.77, "onset_above_band_gap_eV": 0.47, "onset_of_direct_absorption_at_10_per_μm_eV": 6.34, "direct_absorption_at_589_nm_per_μm": 0, "efficiency_of_an_ideal_solar_cell_0.5_μm_thick_by_direct_absorption_percent": 0.0}, "structure": {"cell": {"a": 7.467, "b": 5.892, "c": 11.185, "beta": 132.25}, "sites": [["Rb", "4e", 0.0381, 0.1473, 0.3862], ["Rb", "4e", 0.3513, 0.0633, 0.2504], ["Be", "4e", 0.3578, 0.5787, 0.4783], ["O", "4e", 0.1474, 0.6853, 0.4463], ["O", "4e", 0.4732, 0.6253, 0.4024]], "relaxed_in": "r²SCAN", "starting_structure": "a calculated one from the Open Quantum Materials Database"}, "ground_state": {"method": "r²SCAN", "program": "dft", "energy_above_hull_meV_per_atom": 0, "magnetic_order": "none"}, "notes_on_the_results": {"notes": ["Every transition is moved up by 0.88 eV, which makes the least direct gap 4.38 eV, as in HSE06. The band gap in HSE06 is 4.29 eV, and without phonons nothing is absorbed between the two.", "The transition across r²SCAN's least direct gap, at Γ, is forbidden or nearly so: its Kane energy 2|p|²/m is under 0.01 eV. The first transition at that point whose mean Kane energy is 1 eV or more lies 2.36 eV higher.", "Direct absorption that is under 1 per μm, but can still matter in a thick piece, begins at the least direct gap of 4.38 eV.", "Some polarisation reaches 1 per μm at 4.73 eV, and at 5.40 eV all of them do, a spread of 0.67 eV. The first polarisation lies along c and the last at 23° from a, 71° apart.", "Up to 11 eV, the mean ε₂, smoothed by 0.1 eV, has a peak of 2.7 at 8.7 eV."]}, "run_times": {"this_property": ["HSE06 single point with band energies (20 atoms, 18 k-points, bands at 6 k-points): 27 s on 16 vCPUs (Intel Xeon).", "r²SCAN single point with independent-particle optics (20 atoms, 48 k-points, 24-point k-mesh for the optics, 136 bands, k·p interpolation between the k-points): 71 s on 4 vCPUs (Intel Xeon).", "r²SCAN single point with independent-particle optics (20 atoms, 48 k-points, 1 k-point for the optics, 35 empty bands): 29 s on 4 vCPUs (Intel Xeon).", "Together these used 14 vCPU-minutes."]}}